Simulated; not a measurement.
{"formula": "AuSbO3", "space_group": "C2/m", "property": "point defect", "of": {"defect": "Au vacancy"}, "method": {"name": "r²SCAN supercell at one k-point, searched from several starting structures in PBEsol, corrected for its size, and set against HSE06's band edges", "program": "VASP 6.6.1, with our DFT code for the band edges and the permittivity, and pydefect 0.10.1 for the correction", "known_error": "This sort of defect wasn't checked systematically, but donors' levels deeper than 0.1 eV were 0.4 eV from measured ones on average, and anion vacancies' 0.6 eV; formation energies were 0.5 eV off for Schottky and Frenkel pairs, nearly all in halides, and a like calculation of neutral oxygen vacancies was 0.8 eV off; those tests had no host whose gap r²SCAN closes."}, "notes": ["Charges from +1 to −3 were calculated, in a supercell of 60 atoms whose images lie 9.5 Å apart. There, at one mean-value k-point, away from Γ, VASP relaxed 15 defect structures with PBEsol, and then, with r²SCAN, the best at each charge that the defect held. A relaxation stops, often at its first step in the second functional, once it is predicted to gain under 4 meV more in the first or 8 meV in the second, and that gain is counted. One that runs out of steps may have up to 50 meV left. The size correction (after Kumagai and Oba) uses a static permittivity of 5.7 to 7.8 by axis, from our DFT code's perturbation theory with r²SCAN. That functional gives this crystal next to no gap, so the permittivity is a rough one, from a coarse k-mesh that avoids the points of high symmetry, and with the response to a field in HSE06.", "At a charge of −1 or above, the vacancy's holes can bond the anions around it in many ways. So further starting structures brought those anions together, or moved one towards the empty site. The most promising new structures, if any, were also relaxed in r²SCAN, and count where it finds them clearly lower. A still lower one isn't ruled out."], "caution": "Some of these results are doubtful; see the notes after them.", "structure": {"cell": {"a": 5.394, "b": 9.218, "c": 6.471, "beta": 105.76}, "sites": [["Au", "4g", 0, 0.1813, 0], ["Sb", "4h", 0, 0.34, 0.5], ["O", "4i", 0.4458, 0, 0.6832], ["O", "8j", 0.1294, 0.1893, 0.329]], "relaxed_in": "r²SCAN", "starting_structure": "a calculated one from the Open Quantum Materials Database"}, "values": {"host_band_gap_eV": 0.52, "stable_charges": [0, -1], "further_charges_may_be_stable": true, "transition_levels": [{"charges": "0/-1", "above_valence_band_eV": null, "below_conduction_band_eV": null}], "formation_energy_with_fermi_level_at_valence_band_top_eV": {"0": null, "-1": 0.22}, "formation_energy_with_fermi_level_in_mid_gap_eV": -0.04, "growth_for_these_energies": {"chemical_potentials_from_elements_at_0_K_eV": {"Au": 0.0}, "in_equilibrium_with": ["the phases into which the crystal would decompose, in its place", "elemental Au", "solid Au₂O₃ from the Materials Project"]}}, "ground_state": {"method": "r²SCAN", "program": "our DFT code", "energy_above_hull_meV_per_atom": 40, "magnetic_order": "none"}, "notes_on_the_results": {"notes": ["The perfect crystal gains by a distortion that a defect or a carrier set off in another calculation, so it is probably unstable at 0 K, and these numbers are for the undistorted form.", "Aligned by the mean electrostatic potential, HSE06's valence-band top lies 0.40 eV below r²SCAN's, and its conduction-band bottom 0.11 eV above r²SCAN's, whose gap is 0.01 eV with the supercell's settings. Since its bands meet or nearly do, r²SCAN's edges needn't be the same states as HSE06's, so whatever rests on them is rough. Spin–orbit coupling is left out, and may narrow that gap by up to a few tenths of an eV. Unless it is said below, a deep level stays put while those edges move, so its depth changes by that edge's shift.", "The level (0/−1) isn't settled: at a charge of 0, no state was found that holds its hole, but with a calculated band mass of 20 free-electron masses that would be bound too tightly for a hydrogen-like model. It isn't known whether the defect can turn positive.", "At a charge of −1, its 2 nearest O (at first 2.05 Å away) move by under 0.05 Å on average.", "By these energies the crystal can't form from O₂ at 1000 K and 1 bar (−1.10 eV for O), so, of the growths that its competing phases allow, the one that needs the least of that gas is taken, whether or not it is the best. These energies put the crystal 40 meV per atom above its competing phases of other formulas, so it is taken as level with them, which narrows the chemical potentials' range or fixes them.", "These further numbers aren't settled. With a calculated band mass of 20 free-electron masses, a hydrogen-like model would bind the hole at a charge of 0 by roughly 6.2 eV, though it doesn't hold for so tight an orbit.", "These numbers aren't settled, and are only for information. With the Fermi level at the valence-band top, the formation energy came out at −0.03 eV or less at a charge of 0. A bound isn't a run's energy, but that of the next charge with a weakly bound carrier added.", "With the Fermi level less than 0.30 eV below the conduction-band bottom its energy is below zero, so it would form until it had pushed the Fermi level back. When neutral it costs about nothing, so it mixes freely with the host.", "With so narrow a gap in r²SCAN the bands are far from parabolic, so the band mass is rough, and so is a shallow level's depth.", "The remaining notes are on the crystal's structure and ground state.", "The ground state's bands, in r²SCAN, touch or overlap only slightly, and that functional can close a real gap."]}, "run_times": {"this_property": ["Our DFT code, r²SCAN single point, 2 runs (10 atoms): 5 s (63 k-points) and 9 s (245 k-points) on 4 vCPUs.", "Our DFT code, r²SCAN single point with band energies, 5 runs (10 atoms): from 8 s (180 k-points, bands at 27 k-points) to 2.7 min (180 k-points, bands at 1,373 k-points) on 4 vCPUs, summing to 3.4 min.", "Our DFT code, HSE06 single point with band energies, 2 runs (10 atoms, 100 k-points): 52 s (bands at 4 k-points) and 2.2 min (bands at 5 k-points) on 16 vCPUs.", "Our DFT code, r²SCAN DFPT permittivity and Born charges with their ground state (10 atoms, 48 k-points): 2.4 min on 4 vCPUs (AMD EPYC 9R45).", "Our DFT code, HSE06 DFPT permittivity and Born charges with their ground state (10 atoms, 48 k-points): 12 min on 16 vCPUs (AMD EPYC).", "Our DFT code, r²SCAN DFPT Γ-point phonons with their ground state (10 atoms, 48 k-points): 20 s on 16 vCPUs (AMD EPYC).", "pydefect, finite-size charge corrections, 16 runs: 2 to 3 s each on 4 vCPUs (AMD EPYC), summing to 41 s.", "Its runs, timed or not, include those on the perfect crystal, and any on an element, but not those behind its hull of competing phases."]}}